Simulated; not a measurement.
{"material": "amorphous Ga₀.₈Tm₀.₂O₁.₅ on GaN", "family": "amorphous insulators on GaN and silicon carbide", "design": {"channel": "GaN", "host": "Ga", "guest": "Tm", "share": 0.2, "nitrogen": 0}, "what": "one cell of amorphous Ga₀.₈Tm₀.₂O₁.₅", "formula": "Ga37Tm9O69", "method": "Quenched from the melt with the learned potential PET-MAD, which also gave the vibrations, and relaxed with its cell in r²SCAN (our DFT code). The gap with vibrations is from one snapshot, so its difference from the gap at rest is noisy. A gap is at Γ. It passes over one filled level for every 20 anions, and up to as many empty ones that are spread over fewer than ten atoms. The optical permittivity is from r²SCAN in VASP.", "check_against_measurements": {"summary": "Barriers for holes were compared with 18 photoemission values from three groups, mostly of simple oxides on GaN. A change of insulator within one group's values was 0.63 eV off, against 1.03 eV for predicting no change, but among the metal oxides alone it was hardly better than predicting no change. Barriers for electrons failed the same check (1.6 eV off, no better than no change), and oxynitrides, the interface's own dipole and the other properties are unchecked.", "properties": {"barrier for holes": {"bar": "missed, with an error in a change of 0.63 eV, where 0.5 was allowed and predicting no change gives 1.03", "least_change_taken_as_resolved": "0.65 eV"}}, "failed": {"barrier for electrons": "an error in a change of 1.63 eV, against a bar of 0.50 and 1.60 for predicting no change"}}, "known_limit": "Against 12 measured cases on GaN and SiC, ten of this method's conduction edges were within about 0.8 eV, as often high as low. MgO's was about 3 eV too low, and that of an oxide of Al and Ti 1.5 eV too high. So a change in the barrier for electrons between insulators was no better than predicting none. Where our DFT code holds a lanthanide's 4f shell in the core, it uses pslibrary's PAW files with an added f projector. That projector was set by agreement with VASP, so a repeat in VASP isn't wholly independent.", "caveats": ["The learned potential treated Tm as Lu. DFT has Tm with its 4f shell in the core, so the edges leave out any 4f levels.", "By our own rule, a cell is partly crystallised if its cations' strongest Bragg peak is over half a perfect crystal's. Glassy ones have 0.15 to 0.4 of it, and some lie between.", "The hybrid's gaps of these glasses can miss those of real films by about 2 eV either way. Silica's is 9.9 eV against a measured 8.9 (Afanas'ev and Stesmans, 2000), and MgO's barriers on GaN are 2.3 eV for holes and 0.1 for electrons, against a measured 1.2 and 2.8 (Supardan and colleagues, 2019)."], "quench_ps": 15.0, "partly_crystallised": false, "density_g_cm3": 6.099, "optical_permittivity_zz": 3.564, "gap_ev": {"r2scan": 2.859, "hse06": 3.963, "dielectric_dependent_pbe0": 5.001, "dielectric_dependent_pbe0_with_vibrations": 4.644}, "cations": {"Ga": {"anions_around": 4.514, "median_bond_angstrom": 1.884}, "Tm": {"anions_around": 6.778, "median_bond_angstrom": 2.268}}, "largest_force_left_ev_angstrom": 0.016, "structure_from_learned_potential": {"lattice_angstrom": [[11.226, 0.0, 0.0], [0.0, 11.226, 0.0], [0.0, 0.0, 11.226]], "sites_fractional": [["O", 0.6055, 0.8253, 0.817], ["Ga", 0.5413, 0.6061, 0.1061], ["Ga", 0.6392, 0.384, 0.8955], ["O", 0.9733, 0.7585, 0.3172], ["O", 0.3527, 0.3381, 0.2125], ["O", 0.6848, 0.3177, 0.7467], ["O", 0.0127, 0.5849, 0.977], ["Ga", 0.5949, 0.5778, 0.3959], ["O", 0.3792, 0.552, 0.6653], ["O", 0.6673, 0.99, 0.0264], ["O", 0.0486, 0.1994, 0.3449], ["O", 0.5484, 0.0253, 0.2296], ["O", 0.5897, 0.5303, 0.8035], ["O", 0.7231, 0.705, 0.4233], ["O", 0.4352, 0.6292, 0.4171], ["Ga", 0.8169, 0.7402, 0.275], ["Tm", 0.3776, 0.5237, 0.8614], ["O", 0.0383, 0.9994, 0.1322], ["O", 0.2007, 0.3796, 0.7703], ["Tm", 0.1548, 0.6641, 0.673], ["Ga", 0.0327, 0.3147, 0.2299], ["Ga", 0.2598, 0.4644, 0.1571], ["Ga", 0.6375, 0.1542, 0.1352], ["Tm", 0.1049, 0.8294, 0.1874], ["Ga", 0.3401, 0.5227, 0.5111], ["O", 0.8143, 0.5237, 0.6321], ["Ga", 0.8658, 0.5195, 0.7868], ["Ga", 0.8817, 0.8094, 0.7687], ["Ga", 0.0913, 0.7268, 0.9334], ["O", 0.8191, 0.6741, 0.8401], ["O", 0.3789, 0.5785, 0.1719], ["O", 0.2242, 0.8072, 0.5708], ["O", 0.4052, 0.3786, 0.4798], ["O", 0.8368, 0.9397, 0.8588], ["O", 0.4912, 0.1839, 0.0433], ["Ga", 0.0952, 0.1805, 0.9696], ["O", 0.8554, 0.6104, 0.1811], ["O", 0.5257, 0.4561, 0.0176], ["O", 0.8016, 0.7999, 0.6221], ["Ga", 0.4053, 0.1389, 0.5667], ["O", 0.6469, 0.981, 0.4558], ["Ga", 0.8111, 0.3962, 0.5189], ["O", 0.9493, 0.7948, 0.0397], ["O", 0.2147, 0.6358, 0.8495], ["Ga", 0.8606, 0.3084, 0.0034], ["O", 0.1198, 0.4545, 0.2445], ["O", 0.5193, 0.7509, 0.1937], ["O", 0.7472, 0.8727, 0.2168], ["Ga", 0.6673, 0.8434, 0.5298], ["Ga", 0.5739, 0.8936, 0.1327], ["Ga", 0.3655, 0.0818, 0.0422], ["Ga", 0.1269, 0.0881, 0.2414], ["O", 0.0032, 0.6869, 0.5377], ["O", 0.4583, 0.6781, 0.9511], ["O", 0.8931, 0.1437, 0.97], ["Ga", 0.8579, 0.6515, 0.0175], ["O", 0.0642, 0.0183, 0.5911], ["Ga", 0.6228, 0.6737, 0.8727], ["Ga", 0.6705, 0.9683, 0.8671], ["O", 0.2049, 0.6942, 0.299], ["O", 0.0267, 0.5178, 0.7489], ["Tm", 0.2015, 0.9919, 0.7116], ["Tm", 0.0638, 0.5877, 0.3717], ["O", 0.8727, 0.4917, 0.3912], ["O", 0.386, 0.9798, 0.5993], ["Ga", 0.3549, 0.8075, 0.9508], ["Ga", 0.1088, 0.4648, 0.904], ["O", 0.7793, 0.1073, 0.2074], ["O", 0.1734, 0.5158, 0.5282], ["O", 0.8387, 0.1123, 0.6813], ["O", 0.4339, 0.9294, 0.0302], ["O", 0.2905, 0.0603, 0.1863], ["Ga", 0.7517, 0.0079, 0.3344], ["O", 0.7699, 0.2404, 0.5059], ["Ga", 0.4871, 0.9076, 0.7218], ["O", 0.8834, 0.3561, 0.1672], ["Ga", 0.4416, 0.2904, 0.3482], ["O", 0.595, 0.0418, 0.7446], ["O", 0.6437, 0.4659, 0.4979], ["Tm", 0.0434, 0.8786, 0.4673], ["O", 0.2081, 0.8004, 0.0259], ["O", 0.1484, 0.9491, 0.3336], ["O", 0.6946, 0.2768, 0.02], ["Tm", 0.9462, 0.1477, 0.5094], ["O", 0.9801, 0.3333, 0.567], ["Ga", 0.098, 0.4035, 0.6434], ["O", 0.0182, 0.3269, 0.9316], ["O", 0.8926, 0.9862, 0.4153], ["Ga", 0.8433, 0.6556, 0.5416], ["O", 0.4449, 0.3437, 0.8157], ["Ga", 0.4862, 0.3326, 0.1142], ["O", 0.1177, 0.2202, 0.126], ["O", 0.6349, 0.529, 0.2438], ["O", 0.3437, 0.8794, 0.803], ["O", 0.2482, 0.4453, 0.9955], ["O", 0.8036, 0.4491, 0.9197], ["Ga", 0.4, 0.0166, 0.3007], ["Ga", 0.7929, 0.471, 0.2432], ["Ga", 0.3098, 0.2575, 0.8068], ["Ga", 0.3753, 0.8353, 0.5147], ["O", 0.266, 0.1579, 0.9328], ["Ga", 0.6881, 0.1785, 0.6513], ["O", 0.0456, 0.7968, 0.7817], ["O", 0.3823, 0.1446, 0.403], ["Tm", 0.5364, 0.4057, 0.6471], ["O", 0.6848, 0.6678, 0.0257], ["O", 0.2831, 0.1667, 0.6736], ["O", 0.5401, 0.2194, 0.5882], ["Tm", 0.8646, 0.9771, 0.0751], ["Ga", 0.3698, 0.7085, 0.2765], ["O", 0.5748, 0.2797, 0.2485], ["O", 0.0765, 0.0752, 0.8394], ["Ga", 0.9171, 0.0862, 0.8155], ["O", 0.3881, 0.8627, 0.3561], ["O", 0.5214, 0.7966, 0.5926]]}, "structure_after_r2scan": {"lattice_angstrom": [[10.969, 0.024, 0.102], [0.024, 11.406, 0.08], [0.102, 0.08, 11.327]], "sites_fractional": [["O", 0.6061, 0.8245, 0.8184], ["Ga", 0.5399, 0.6052, 0.1062], ["Ga", 0.6355, 0.3826, 0.8935], ["O", 0.9715, 0.7599, 0.3191], ["O", 0.3514, 0.3396, 0.2136], ["O", 0.689, 0.3215, 0.7457], ["O", 0.0113, 0.5847, 0.9765], ["Ga", 0.5967, 0.5771, 0.3963], ["O", 0.378, 0.5467, 0.6627], ["O", 0.6663, 0.9881, 0.025], ["O", 0.047, 0.2001, 0.3428], ["O", 0.5487, 0.0253, 0.2286], ["O", 0.5894, 0.5325, 0.8021], ["O", 0.723, 0.7038, 0.4254], ["O", 0.436, 0.6307, 0.4181], ["Ga", 0.8148, 0.7392, 0.2745], ["Tm", 0.3793, 0.5239, 0.862], ["O", 0.0421, 0.9983, 0.1281], ["O", 0.204, 0.3788, 0.7718], ["Tm", 0.157, 0.662, 0.6708], ["Ga", 0.0332, 0.3158, 0.2282], ["Ga", 0.261, 0.4661, 0.1568], ["Ga", 0.6383, 0.154, 0.1352], ["Tm", 0.106, 0.8302, 0.1875], ["Ga", 0.3408, 0.5213, 0.509], ["O", 0.814, 0.524, 0.6308], ["Ga", 0.8602, 0.5197, 0.7859], ["Ga", 0.8803, 0.8103, 0.7683], ["Ga", 0.0922, 0.7252, 0.9319], ["O", 0.8173, 0.674, 0.8365], ["O", 0.3797, 0.5783, 0.178], ["O", 0.2228, 0.8091, 0.5716], ["O", 0.4077, 0.3801, 0.4765], ["O", 0.8379, 0.9394, 0.8578], ["O", 0.4901, 0.1839, 0.0467], ["Ga", 0.0911, 0.179, 0.9694], ["O", 0.8578, 0.6117, 0.1838], ["O", 0.5262, 0.4566, 0.0191], ["O", 0.8017, 0.8025, 0.6214], ["Ga", 0.4059, 0.1386, 0.5673], ["O", 0.6383, 0.9759, 0.4489], ["Ga", 0.816, 0.3971, 0.5193], ["O", 0.9499, 0.7935, 0.0383], ["O", 0.2129, 0.6315, 0.8472], ["Ga", 0.8597, 0.3097, 0.0024], ["O", 0.1178, 0.4553, 0.2448], ["O", 0.5184, 0.7514, 0.1903], ["O", 0.7475, 0.8717, 0.216], ["Ga", 0.6677, 0.8445, 0.5271], ["Ga", 0.5724, 0.8952, 0.1345], ["Ga", 0.3641, 0.0823, 0.0442], ["Ga", 0.1226, 0.0882, 0.2395], ["O", 0.0036, 0.6856, 0.5377], ["O", 0.4577, 0.677, 0.952], ["O", 0.8959, 0.1441, 0.9689], ["Ga", 0.8585, 0.6516, 0.0205], ["O", 0.0634, 0.0164, 0.5901], ["Ga", 0.6254, 0.6727, 0.8716], ["Ga", 0.6668, 0.9661, 0.8681], ["O", 0.2048, 0.6978, 0.3], ["O", 0.0259, 0.516, 0.7493], ["Tm", 0.2, 0.9894, 0.7117], ["Tm", 0.0619, 0.5873, 0.3715], ["O", 0.8781, 0.4854, 0.3873], ["O", 0.3864, 0.9809, 0.5983], ["Ga", 0.3589, 0.8091, 0.9518], ["Ga", 0.1085, 0.4654, 0.9034], ["O", 0.7822, 0.103, 0.2029], ["O", 0.1718, 0.5159, 0.5276], ["O", 0.8384, 0.1126, 0.6823], ["O", 0.431, 0.9305, 0.0319], ["O", 0.2909, 0.0638, 0.19], ["Ga", 0.7503, 0.0061, 0.3306], ["O", 0.7708, 0.244, 0.5088], ["Ga", 0.4884, 0.907, 0.7204], ["O", 0.8819, 0.3574, 0.1642], ["Ga", 0.4415, 0.2916, 0.347], ["O", 0.5921, 0.0404, 0.7466], ["O", 0.6464, 0.4653, 0.4959], ["Tm", 0.0415, 0.8779, 0.4691], ["O", 0.2084, 0.7945, 0.025], ["O", 0.1443, 0.9502, 0.3318], ["O", 0.6932, 0.2739, 0.0169], ["Tm", 0.9481, 0.1483, 0.5088], ["O", 0.983, 0.3316, 0.5708], ["Ga", 0.0997, 0.4035, 0.6466], ["O", 0.019, 0.3276, 0.9314], ["O", 0.8888, 0.9895, 0.4181], ["Ga", 0.8407, 0.6584, 0.5469], ["O", 0.4492, 0.3443, 0.8211], ["Ga", 0.4874, 0.3311, 0.1129], ["O", 0.1131, 0.2189, 0.1241], ["O", 0.6347, 0.5304, 0.2451], ["O", 0.3435, 0.8777, 0.8042], ["O", 0.2483, 0.4486, 0.9975], ["O", 0.8004, 0.4486, 0.9192], ["Ga", 0.3987, 0.0188, 0.305], ["Ga", 0.7952, 0.4715, 0.2431], ["Ga", 0.3134, 0.2556, 0.8078], ["Ga", 0.3762, 0.8398, 0.5144], ["O", 0.2665, 0.1586, 0.9348], ["Ga", 0.6891, 0.1842, 0.6545], ["O", 0.0474, 0.7959, 0.7799], ["O", 0.3857, 0.1461, 0.405], ["Tm", 0.5373, 0.4083, 0.6467], ["O", 0.6853, 0.6648, 0.0246], ["O", 0.2839, 0.1654, 0.6786], ["O", 0.5375, 0.2228, 0.5962], ["Tm", 0.8659, 0.9748, 0.0699], ["Ga", 0.3723, 0.71, 0.2789], ["O", 0.5777, 0.2787, 0.2457], ["O", 0.0781, 0.0761, 0.838], ["Ga", 0.9158, 0.0863, 0.8153], ["O", 0.3895, 0.8646, 0.3566], ["O", 0.5208, 0.7964, 0.5945]]}, "run_times": ["r²SCAN and HSE06 on the channel's crystal in our DFT code (4 atoms): 11 s on 16 vCPUs (Intel Xeon).", "melt, quench and vibrations of the glass with PET-MAD, 6 runs (115 atoms): 1,318 to 2,578 s each on 4 vCPUs (AMD EPYC, Intel Xeon).", "r²SCAN relaxation of the glass in our DFT code, 6 runs (115 atoms): 216 to 492 s each on 16 vCPUs (Intel Xeon).", "levels of the glass in our DFT code, once with HSE06 and twice with dielectric-dependent PBE0, 6 runs (115 atoms): 475 to 921 s each on 16 vCPUs (Intel Xeon).", "melt and quench of the insulator on the channel with PET-MAD, 10 runs (302 atoms): 955 to 1,987 s each on 16 vCPUs (AMD EPYC, Intel Xeon).", "r²SCAN relaxation of the stack in our DFT code, 10 runs (392 atoms): 526 to 2,134 s each on 16 vCPUs (Intel Xeon)."]}